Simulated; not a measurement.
{"formula": "Rb2Pd3S4", "space_group": "Fmmm", "property": "Seebeck coefficient against doping and temperature", "of": {"carriers": "holes"}, "method": {"name": "Boltzmann equation at a constant relaxation time, on r²SCAN's bands with spin–orbit coupling", "program": "The DFT code and BoltzTraP2 26.3.1", "known_error": "In our only tests with gaps over 1 eV in r²SCAN, on three oxides and TiCoSb, whose gaps reach 2.2 eV, it fell short of all 14 measured coefficients, typically by a third."}, "notes": ["BoltzTraP2 interpolated the bands from 271 k-points that symmetry leaves distinct, and misses further points near the edges by about 1 meV.", "Each mass is that of one parabolic band with as many holes and the same conductivity or Seebeck coefficient. Those are of the holes alone, and count the undoped crystal's own among them.", "The values without an axis are for grains of all orientations side by side.", "While one sign of carrier conducts, the coefficient depends on how the relaxation time changes with energy, and not on its length. The second set of values has scattering in proportion to the density of states, which in doped crystals missed measurements by more, nearly always falling short, and sometimes had the wrong sign.", "Doping only moves the Fermi level in the static crystal's bands, which is crude at 10²¹ per cm³. Phonon drag and polarons are left out, and whether the crystal can be so doped or so heated isn't calculated.", "The remaining notes are on the crystal's structure and ground state.", "The gap in r²SCAN is typically 20 to 30% too narrow, by our tests."], "caution": "Some of these results are doubtful; see the notes after them.", "structure": {"cell": {"a": 6.27, "b": 10.602, "c": 13.542}, "sites": [["Rb", "8i", 0, 0, 0.3412], ["Pd", "4a", 0, 0, 0], ["Pd", "8e", 0.25, 0.25, 0], ["S", "16m", 0, 0.168, 0.1135]], "relaxed_in": "r²SCAN", "starting_structure": "a calculated one from the Materials Project"}, "values": {"net_doping_per_cm3": [1e+18, 1e+19, 1e+20, 1e+21], "seebeck_coefficient_microvolt_per_K": {"300 K": [641, 445, 260, 117], "600 K": [763, 565, 369, 183], "900 K": [539, 611, 416, 222]}, "seebeck_coefficient_with_scattering_by_density_of_states_microvolt_per_K": {"300 K": [526, 329, 142, 17], "600 K": [661, 463, 267, 92], "900 K": [369, 535, 343, 158]}, "seebeck_coefficient_by_axis_microvolt_per_K": {"a": {"300 K": [690, 493, 306, 142], "600 K": [793, 594, 397, 205], "900 K": [604, 633, 438, 242]}, "b": {"300 K": [623, 426, 242, 107], "600 K": [756, 558, 362, 180], "900 K": [460, 608, 415, 222]}, "c": {"300 K": [616, 418, 232, 89], "600 K": [730, 532, 336, 149], "900 K": [492, 575, 380, 185]}}, "conductivity_over_relaxation_time_1e18_per_ohm_m_s": {"300 K": [0.009, 0.09, 0.83, 5.7], "600 K": [0.0046, 0.046, 0.45, 3.8], "900 K": [0.0037, 0.031, 0.3, 2.7]}, "conductivity_over_relaxation_time_by_axis_1e18_per_ohm_m_s": {"a": {"300 K": [0.0087, 0.087, 0.86, 7.7], "600 K": [0.0061, 0.061, 0.6, 5.5], "900 K": [0.0054, 0.046, 0.46, 4.3]}, "b": {"300 K": [0.0065, 0.064, 0.58, 3.4], "600 K": [0.0029, 0.029, 0.29, 2.3], "900 K": [0.0024, 0.019, 0.19, 1.7]}, "c": {"300 K": [0.012, 0.12, 1.1, 5.8], "600 K": [0.0047, 0.047, 0.46, 3.5], "900 K": [0.0033, 0.027, 0.26, 2.2]}}, "undoped_seebeck_coefficient_microvolt_per_K": {"900 K": -623}, "undoped_seebeck_coefficient_with_scattering_by_density_of_states_microvolt_per_K": {"900 K": -678}, "undoped_seebeck_coefficient_by_axis_microvolt_per_K": {"a": {"900 K": -558}, "b": {"900 K": -701}, "c": {"900 K": -643}}, "undoped_conductivity_over_relaxation_time_1e18_per_ohm_m_s": {"900 K": 0.0037}, "undoped_conductivity_over_relaxation_time_by_axis_1e18_per_ohm_m_s": {"a": {"900 K": 0.0046}, "b": {"900 K": 0.003}, "c": {"900 K": 0.0034}}, "undoped_carriers_of_each_sign_per_cm3": {"900 K": 1.8e+17}, "fermi_level_below_the_valence_band_top_eV": {"300 K": [-0.12, -0.06, 0.0, 0.08], "600 K": [-0.34, -0.22, -0.1, 0.03], "900 K": [-0.57, -0.4, -0.22, -0.03]}, "conductivity_mass_in_electron_masses": {"300 K": [3.1, 3.1, 3.4, 5.0], "600 K": [6.1, 6.2, 6.3, 7.5], "900 K": [9.2, 9.2, 9.3, 10]}, "seebeck_mass_in_electron_masses": {"300 K": [3.1, 3.2, 3.4, 4.3], "600 K": [4.0, 4.0, 4.1, 4.1], "900 K": [3.9, 3.9, 3.9, 3.9]}, "highest_power_factor_over_relaxation_time_1e10_W_per_m_K2_s": {"300 K": 8.2, "600 K": 13, "900 K": 14}, "doping_at_that_power_factor_per_cm3": {"300 K": 6e+20, "600 K": 1e+21, "900 K": 1e+21}, "seebeck_coefficient_at_that_power_factor_microvolt_per_K": {"300 K": 145, "600 K": 183, "900 K": 222}, "gap_of_these_bands_eV": 1.35}, "ground_state": {"method": "r²SCAN", "program": "dft", "energy_above_hull_meV_per_atom": 0, "magnetic_order": "none"}, "notes_on_the_results": {"notes": ["The undoped crystal's own electrons and holes change the coefficient by 10 μV/K or more up to 10¹⁸ per cm³ at 900 K, and the second set's often at heavier doping and lower temperature too. Those values hang on the gap, and on giving electrons and holes the same relaxation time. r²SCAN usually makes a gap too narrow. HSE06 gives these bands a gap of 2.20 eV.", "The bands have a gap of 1.35 eV, against a gap of 1.35 eV without spin–orbit coupling.", "Within 0.3 eV of their top, the valence bands have maxima at the zone-boundary point k = (0, 1, 1) (one valley), at the zone-boundary point k = (0, 0, 1) (one valley, 0.06 eV lower) and at Γ (one valley, 0.15 eV lower). Here k is in the reciprocal axes of the conventional cell. Valleys with a barrier of under 15 meV between them count as one.", "The undoped values hang on the gap, and the coefficient above all on the assumption that electrons and holes have the same relaxation time. At 300 and 600 K the gap is too wide for the sums to give them.", "The highest power factor is sought among the dopings of 10¹⁷ to 10²¹ per cm³ that give the coefficient the carriers' own sign, and leave the Fermi level within 0.5 eV of the gap. At 600 and 900 K it is still rising at one of those limits."]}, "run_times": {"this_property": ["r²SCAN+SOC single point with band energies, 3 runs (9 atoms, 45 k-points): from 13 s (bands at 42 k-points) to 35 s (bands at 175 k-points) on 16 vCPUs (AMD EPYC), summing to 67 s.", "BoltzTraP2, band interpolation and Boltzmann transport (9 atoms, 9 bands, 271 irreducible k-points): 5 s on 4 vCPUs (Intel Xeon).", "BoltzTraP2, band interpolation and search for valleys (9 atoms, 9 bands, 271 irreducible k-points): 2 s on 4 vCPUs (Intel Xeon).", "Together these used 18 vCPU-minutes."]}}